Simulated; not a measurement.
{"formula": "CsAcW2O7", "space_group": "P4/mmm", "property": "relaxed structure and formation energy", "method": {"name": "r²SCAN+U (U = 3 eV on W)", "program": "dft", "known_error": "On oxides and halides with a U in our tests, it missed measured formation enthalpies by 0.03 eV per atom and volumes by 1% on average."}, "notes": ["A learned potential took the relaxation's first steps, and DFT finished it. No distortion of lower symmetry was looked for, except any that an order of spins or orbitals brings, so the crystal may be unstable against one.", "The values with spin–orbit coupling rest on a further run, with no atom moved and the spins started along c. All the others leave it out.", "The hull is built from a list of measured and predicted phases of these elements, in the same method. Most of those were relaxed by a learned potential and then loosely by DFT, which in a few left the potential's cell as it was.", "The energies of the metals with a U, and of O₂, F₂ and Cl₂, each have a shift that is fitted to measured formation enthalpies.", "A label such as O1 counts that element's sites, in the structure's order.", "The formation energy is relative to bcc Cs, fcc Ac, W's fitted energy and O₂'s fitted energy.", "Our list of phases has no other structure of this formula, so none was compared.", "Actinium has no stable isotope, so this crystal is radioactive.", "Its gap is called direct or indirect in the zone of the magnetic cell, which is twice as large as the crystal's primitive cell and folds its bands.", "The formation energy isn't corrected for spin–orbit coupling.", "The gap in r²SCAN+U may be too narrow, but a U on Mo or W can also open a gap in a crystal that is really a metal.", "The magnetic orders were compared without spin–orbit coupling, which is strong on W, and can change which is lowest.", "r²SCAN+U can choose the wrong magnetic order, or give one to a crystal that really has none.", "A U can give moments to a compound with one d electron that really has none, as it does the metal SrVO₃, and VO₂, whose ions really pair."], "caution": "Some of these results are doubtful; see the notes after them.", "values": {"formation_energy_eV_per_atom": -2.643, "energy_above_hull_meV_per_atom": 28, "band_gap_eV": 1.84, "gap_is_direct": false, "least_direct_gap_eV": 1.98, "density_g_per_cm3": 8.07, "volume_Å3_per_atom": 15.71, "magnetic_order": "antiferromagnetic", "kind_of_order_is_decided_in_this_method": true, "net_moment_μB_per_formula_unit": 0.0, "band_gap_with_spin_orbit_eV": 1.65, "dimensions_of_bonding": 3, "is_polar": false, "nearest_neighbours_Å": {"W–O": 1.74, "Ac–O": 2.69, "Cs–O": 3.21}, "neighbours": {"Cs": "8 O at 3.21 Å [distorted CsO₈ cube]", "Ac": "12 O (8 at 2.69 and 4 at 2.81 Å) [AcO₁₂ cuboctahedron]", "W": "6 O (1 at 1.74, 4 at 2.02 and 1 at 2.18 Å) [WO₆ octahedron, uneven bonds, angles 80 to 100°]", "O1": "2 W at 2.18 Å (180° apart) and 4 Ac at 2.81 Å", "O2": "1 W at 1.74 Å and 4 Cs at 3.21 Å", "O3": "2 W at 2.02 Å (159° apart) and 2 Ac at 2.69 Å"}, "shortest_distances_of_other_pairs_Å": {"Ac–W": 3.55, "Cs–Cs": 3.97, "Ac–Ac": 3.97, "W–W": 3.97}, "lowest_mixture_of_other_formulas": [{"formula": "Ac2W2O9", "space_group": "P-1", "share_of_atoms": 0.394, "formation_energy_eV_per_atom": -3.027, "structure_is_by_analogy": true}, {"formula": "CsAcW2O8", "space_group": "C2/c", "share_of_atoms": 0.364, "formation_energy_eV_per_atom": -2.715, "structure_is_by_analogy": true}, {"formula": "Cs2WO4", "space_group": "Pnma", "share_of_atoms": 0.212, "formation_energy_eV_per_atom": -2.317, "structure_is_from": "the Materials Project"}, {"formula": "W", "share_of_atoms": 0.03}], "energy_above_that_mixture_meV_per_atom": 28}, "structure": {"cell": {"a": 3.972, "c": 10.959}, "sites": [["Cs", "1a", 0, 0, 0], ["Ac", "1b", 0, 0, 0.5], ["W", "2h", 0.5, 0.5, 0.3012], ["O", "1d", 0.5, 0.5, 0.5], ["O", "2h", 0.5, 0.5, 0.1421], ["O", "4i", 0, 0.5, 0.3341]], "relaxed_in": "r²SCAN+U (U = 3 eV on W)", "before_relaxation": {"source": "a calculated one from the Alexandria database", "space_group": "P4/mmm", "cell": {"a": 4.049, "c": 11.178}, "sites": [["Cs", "1a", 0, 0, 0], ["Ac", "1b", 0, 0, 0.5], ["W", "2h", 0.5, 0.5, 0.305], ["O", "1d", 0.5, 0.5, 0.5], ["O", "2h", 0.5, 0.5, 0.1446], ["O", "4i", 0, 0.5, 0.339]]}}, "notes_on_the_results": {"notes": ["Through its 12 O, Ac shares faces with 4 Ac and 8 W, and corners with 4 Ac. Through its 6 O, W shares faces with 4 Ac, and corners with 5 W (W–O–W 159 to 180°). That count leaves out Cs.", "The lowest calculated mixture of competing phases rests on the fitted energy of W, with which that metal's compounds are usually off by 0.1 eV for each of its atoms, and seldom by over 0.3. Alloys and other metal-rich compounds of W are left out in r²SCAN+U, and one of them might lower the mixture.", "Occupations of the d shells' natural orbitals, out of 1 for each spin, with U = 3 eV on W: W, majority 0.96, 0.39, 0.32, 0.31 × 2 and minority 0.37, 0.32, 0.28 × 2, 0.24.", "The electrons with a U may settle in several states, and this is the lowest that a search found in this cell."]}, "run_times": {"relaxation_and_ground_state": ["The learned potential PET-MAD, first guess at the structure, which DFT may not use (11 atoms): 11 s on 4 vCPUs (AMD EPYC).", "r²SCAN+U single point, 16 runs: from 12 s (11 atoms, 100 k-points, light settings) to 79 s (22 atoms, 75 k-points, spin-polarised, light settings) on 4 vCPUs, summing to 10 min.", "r²SCAN+U single point, 6 runs (spin-polarised): from 18 s (22 atoms, 64 k-points, light settings) to 27 s (22 atoms, 147 k-points) on 16 vCPUs (Intel Xeon), summing to 2.1 min.", "r²SCAN+U search for the lowest filling of the orbitals, 2 runs (spin-polarised, light settings): 23 s (22 atoms, 9 k-points) and 2.8 min (11 atoms, 16 k-points) on 4 vCPUs (Intel Xeon).", "r²SCAN+U relaxation, 2 runs (spin-polarised, 5 steps): 47 s (22 atoms, 32 k-points) and 85 s (11 atoms, 256 k-points) on 16 vCPUs.", "r²SCAN+U single point with band energies, 5 runs (22 atoms, spin-polarised): from 13 s (25 k-points, bands at 11 k-points) to 50 s (147 k-points, bands at 4 k-points) on 16 vCPUs, summing to 2.9 min.", "r²SCAN+U+SOC single point with band energies, 2 runs (22 atoms, 25 k-points): 2.1 min (bands at 11 k-points) and 9.0 min (with a search for the band edges over many further k-points) on 16 vCPUs (Intel Xeon).", "Together these used 5.8 vCPU-hours."]}}